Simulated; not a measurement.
{"formula": "Ca5Pa3N8", "space_group": "R-3m", "property": "relaxed structure and formation energy", "method": {"name": "r²SCAN", "program": "dft", "known_error": "On compounds of Pa to Cm in our tests, with or without rVV10, it missed over 50 measured formation enthalpies by 0.07 to 0.08 eV per atom and 147 volumes by 2.2% on average. Its competing phases and elements may have used any of our builds. Put on one zero, their energies agreed within 0.13 meV per atom in nine of ten, but about one magnetic run in fifty ended in another state."}, "notes": ["A learned potential took the relaxation's first steps, and DFT finished it. No distortion of lower symmetry was looked for, except any that an order of spins or orbitals brings, so the crystal may be unstable against one.", "The values with spin–orbit coupling rest on a further run, with no atom moved and the spins started along c. All the others leave it out. With Pa to Cm we haven't tested the coupling's effect on the formation energy against measurement, and it can differ much between functionals and between programs.", "The hull is built from a list of measured and predicted phases of these elements, in the same method. Most of those were relaxed by a learned potential and then loosely by DFT, which in a few left the potential's cell as it was.", "In our tests the cohesive energies of Th to Cm missed by up to 1 eV per atom.", "The states at the Fermi level are averaged over about 0.1 eV.", "A label such as Ca1 counts that element's sites, in the structure's order.", "The formation energy is relative to fcc Ca, tetragonal Pa and N₂ molecules.", "Our list of phases has no other structure of this formula, so none was compared.", "Few compounds of Pa have been made, so a missing competing phase is likelier than usual.", "Protactinium has no stable isotope, so this crystal is radioactive.", "DFT can miss strong correlation in the 5f bands of protactinium, so the real states at the Fermi level may be quite different."], "caution": "Some of these results are doubtful; see the notes after them.", "structure": {"cell": {"a": 7.069, "c": 17.011}, "sites": [["Ca", "3a", 0, 0, 0], ["Ca", "3b", 0, 0, 0.5], ["Ca", "9d", 0.5, 0, 0.5], ["Pa", "9e", 0.5, 0, 0], ["N", "6c", 0, 0, 0.2596], ["N", "18h", 0.1554, 0.8446, 0.5946]], "relaxed_in": "r²SCAN", "before_relaxation": {"source": "a calculated one from the Alexandria database", "space_group": "R-3m", "cell": {"a": 7.102, "c": 17.078}, "sites": [["Ca", "3a", 0, 0, 0], ["Ca", "3b", 0, 0, 0.5], ["Ca", "9d", 0.5, 0, 0.5], ["Pa", "9e", 0.5, 0, 0], ["N", "6c", 0, 0, 0.2605], ["N", "18h", 0.1549, 0.8451, 0.595]]}}, "values": {"formation_energy_eV_per_atom": -1.641, "energy_above_hull_meV_per_atom": 43, "cohesive_energy_eV_per_atom": 5.88, "band_gap_eV": 0.0, "states_at_fermi_level_per_eV_per_atom": 0.47, "unenhanced_sommerfeld_coefficient_mJ_per_K2_per_mol_of_atoms": 1.1, "density_g_per_cm3": 6.8, "volume_Å3_per_atom": 15.34, "magnetic_order": "ferromagnetic", "kind_of_order_is_decided_in_this_method": false, "net_moment_μB_per_formula_unit": 0.56, "formation_energy_with_spin_orbit_eV_per_atom": -1.659, "band_gap_with_spin_orbit_eV": 0.0, "states_at_fermi_level_with_spin_orbit_per_eV_per_atom": 0.51, "dimensions_of_bonding": 3, "is_polar": false, "nearest_neighbours_Å": {"Pa–N": 2.32, "Ca–N": 2.49}, "neighbours": {"Ca1": "6 N at 2.50 Å [CaN₆ octahedron, angles 82 to 98°]", "Ca2": "6 N at 2.49 Å [CaN₆ octahedron, angles 83 to 97°]", "Ca3": "6 N (2 at 2.58 and 4 at 2.66 Å) [CaN₆ octahedron, angles 85 to 95°]", "Pa": "6 N (4 at 2.32 and 2 at 2.40 Å), 8 Ca (6 at 3.49 and 2 at 3.53 Å) and 4 Pa at 3.53 Å [PaN₆ octahedron, angles 83 to 97°]", "N1": "3 Pa at 2.40 Å and 3 Ca at 2.58 Å", "N2": "2 Pa at 2.32 Å and 4 Ca (1 at 2.49, 1 at 2.50 and 2 at 2.66 Å)"}, "shortest_distances_of_other_pairs_Å": {"Ca–Ca": 3.49}, "lowest_mixture_of_other_formulas": [{"formula": "Ca2PaN3", "space_group": "Fddd", "share_of_atoms": 0.938, "formation_energy_eV_per_atom": -1.677, "structure_is_by_analogy": true}, {"formula": "PaN", "space_group": "Fm-3m", "share_of_atoms": 0.062, "formation_energy_eV_per_atom": -1.785, "structure_is_from": "the Materials Project"}], "energy_above_that_mixture_meV_per_atom": 43}, "notes_on_the_results": {"notes": ["Through their 6 N, Ca1 and Ca2 each share edges with 6 Ca and 6 Pa, and corners with 6 Ca (Ca–N–Ca 169°). Through its 6 N, Ca3 shares edges with 8 Ca and 4 Pa, and corners with 6 Pa. Through its 6 N, Pa shares edges with 8 Ca and 4 Pa, and corners with 6 Ca.", "The relaxed crystal is itself among the listed phases, one from Alexandria.", "The magnetic order is undecided, since no order with opposed spins was tried. DFT often gives a metal weak moments that the real one lacks, so this one's may not be real."]}, "run_times": {"relaxation_and_ground_state": ["The learned potential PET-MAD, first guess at the structure, which DFT may not use (16 atoms): 15 s on 4 vCPUs (AMD EPYC).", "r²SCAN single point, 5 runs (16 atoms): from 8 s (5×5×5 k-mesh, light settings) to 39 s (7×7×7 k-mesh) on 4 vCPUs (Intel Xeon), summing to 1.8 min.", "r²SCAN single point (16 atoms, 7×7×7 k-mesh, spin-polarised): 22 s on 16 vCPUs (Intel Xeon).", "r²SCAN relaxation, 2 runs (16 atoms, 196 k-points): 6 s (5 steps) and 23 s (spin-polarised, 6 steps) on 16 vCPUs.", "r²SCAN single point with band energies, 2 runs (16 atoms, 7×7×7 k-mesh, spin-polarised): 24 s (bands at 3 k-points) and 36 s (bands at 111 k-points) on 16 vCPUs (Intel Xeon).", "r²SCAN single point with density of states (16 atoms, 80 k-points, 640-point k-mesh for the density of states, spin-polarised): 18 s on 16 vCPUs (Intel Xeon).", "r²SCAN+SOC single point with density of states (16 atoms, 80 k-points, 640-point k-mesh for the density of states): 69 s on 16 vCPUs (Intel Xeon).", "Together these used 61 vCPU-minutes."]}}